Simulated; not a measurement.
{"formula": "RbBi2", "space_group": "Fd-3m", "property": "Raman spectrum", "method": {"name": "harmonic modes at Γ, from force constants by displacements in r²SCAN+rVV10", "program": "The DFT code, with our own scripts for the modes and their symmetries", "known_error": "In our tests on 8 metals, half of 23 measured Raman lines were met within 2.1%, but three were 13 to 15% off."}, "notes": ["Only a few kinds of bond are examined in naming a mode's motion, so it may also stretch others.", "The lines' areas aren't calculated.", "The k-points can move a metal's low modes far: in our tests a denser mesh raised one by half in one metal, and made a large imaginary one real in another.", "The vibrations are calculated without spin–orbit coupling, which can shift them with such heavy atoms."], "caution": "Some of these results are doubtful; see the notes after them.", "structure": {"origin_choice": 2, "cell": {"a": 9.554}, "sites": [["Rb", "8a", 0.125, 0.125, 0.125], ["Bi", "16d", 0.5, 0.5, 0.5]], "relaxed_in": "r²SCAN+rVV10", "starting_structure": "a calculated one from the Materials Project"}, "values": {"lines_allowed_by_symmetry": 1, "strongest_line_cm-1": 76, "strongest_line_percent_of_area": null, "strongest_line_efficiency_1e-9_per_cm_per_sr": null, "total_efficiency_1e-9_per_cm_per_sr": null, "lines": [{"frequency_cm-1": 76, "symmetry": "T2g", "kinetic_energy_and_motion": "Rb 100%; stretches Rb–Bi"}], "optical_modes_by_where_symmetry_allows_them": {"Raman": "T2g", "infrared": "2T1u", "neither Raman nor infrared": "A2u + Eu + T2u"}}, "ground_state": {"method": "r²SCAN+rVV10", "program": "dft", "energy_above_hull_meV_per_atom": 0, "magnetic_order": "none"}, "notes_on_the_results": {"notes": ["In r²SCAN+rVV10 the crystal has no gap, so any laser would be in resonance.", "A separate calculation of its harmonic spectrum, by frozen waves, found no imaginary mode at its own wavevectors."]}, "run_times": {"this_property": ["r²SCAN+rVV10 finite-difference Γ-point phonons with their ground state (6 atoms, 432 k-points): 48 s on 16 vCPUs (Intel Xeon)."]}}